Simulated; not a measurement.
{"material": "amorphous As₃₅Se₆₅", "family": "selector and phase-change alloys", "design": {"base": "As", "second": "Se", "second_percent": 65, "third": null, "third_percent": 0, "fourth": null, "fourth_percent": 0}, "nominal_atomic_percent": {"As": 35.0, "Se": 65.0}, "method": "One cell of this glass, which learned potentials quenched from the melt and DFT then relaxed. One cell's values scatter about the glass's. The melts were cooled under a load, which was chosen to bring six trial glasses near their measured densities. So fast a quench leaves more disorder than a real glass has, and the composition may really crystallise or unmix. VASP then calculated the cells in r²SCAN+rVV10 at one k-point, without spin. A cell counts as relaxed if no force is over 0.15 eV/Å. A learned potential proposes how the ions follow a strain or a field, and directions in which it slides are pinned. That can leave one cell's modulus a fifth too high. The moduli are Voigt's averages, an upper bound. Neighbours are counted within 0.4 Å of the sum of their covalent radii but not across four-membered rings, and their means are over the atoms. The mean bond length averages each kind of bond's median. The formation energy is from the elements' crystals and molecules, whose runs had their own cutoff and k-meshes, with no correction. The electrons' responses are plain r²SCAN's. The spectrum is of independent electrons on a finer mesh, with the empty bands raised by HSE06's shift. Tauc's line is fitted where α is 100,000 to 400,000 per cm. The index is at 1550 nm, from that spectrum alone. The index leaves out the defects' absorption, below the Tauc gap or under 0.25 eV in r²SCAN. A nearly gapless cell's index can be a fifth from the others'.", "check_against_measurements": {"summary": "Against measurements on chalcogenide films and glasses, this method's mean error, and its root-mean-square error in a change, were: density 3% low and 4% (32 cases, and 1 with no value); Young's modulus 14% low and 20% (32 cases); index 7% high and 11% (18 cases); dielectric constant κ 4% high and 24% (8 cases, and 2 with no value); Tauc gap 22% low and 29% (27 cases). Over amorphous materials of all sorts, they were 1% high and 2% for 50 bond lengths, and 1% high and 13% for 53 coordination numbers. Between like materials the Tauc gap did no better than predicting no change. There were too few cases to judge dielectric constant κ. No formation energy or thermal conductivity was compared.", "properties": {"density": {"bar": "met", "least_change_taken_as_resolved": "10%"}, "Young's modulus": {"bar": "missed, with an error in a change of 20%, against a bar of 13% and 44% for predicting no change", "least_change_taken_as_resolved": "22%"}, "refractive index": {"bar": "missed, with an error in a change of 11%, against a bar of 3.5% and 22% for predicting no change", "least_change_taken_as_resolved": "13%"}, "mean bond length": {"bar": "missed, with an error in a change of 2.7% among films, against a bar of 2% and 22% for predicting no change", "least_change_taken_as_resolved": "4%"}, "mean coordination number": {"bar": "missed, with an error in a change of 13% (15% among films), against a bar of 10% and 69% for predicting no change", "least_change_taken_as_resolved": "17%"}}, "failed": {"Tauc gap, between like materials": "an error in a change of 29%, against a bar of 9% and 24% for predicting no change"}}, "atoms_in_the_cell": {"As": 36, "Se": 66}, "density_g_per_cm3": 4.447, "youngs_modulus_gpa": 17.792, "mean_coordination": 2.373, "mean_bond_length_angstrom": 2.419, "formation_energy_ev_per_atom": -0.036, "bulk_modulus_gpa": 13.919, "shear_modulus_gpa": 6.912, "failures": [], "structure_from_the_learned_potential": {"cubic_cell_side_angstrom": 14.321, "positions_angstrom": {"As": [[14.274, 4.899, 1.751], [7.017, 2.624, 11.045], [12.84, 12.548, 1.199], [10.143, 4.584, 13.734], [4.419, 5.432, 4.807], [0.326, 1.351, 1.222], [7.131, 8.372, 8.422], [11.034, 1.104, 8.734], [10.369, 1.379, 0.514], [4.348, 10.907, 4.494], [9.58, 10.551, 6.447], [5.827, 0.857, 13.808], [5.765, 9.876, 9.898], [1.884, 2.245, 5.84], [13.83, 13.35, 4.364], [6.475, 0.589, 8.333], [4.41, 6.268, 9.681], [2.805, 7.162, 1.076], [9.81, 13.229, 12.064], [9.579, 6.65, 11.024], [9.478, 6.417, 7.434], [1.231, 9.005, 5.566], [4.006, 13.778, 10.395], [12.363, 10.136, 3.817], [5.405, 8.905, 13.595], [4.551, 2.441, 3.429], [0.938, 6.925, 8.775], [11.244, 5.448, 3.587], [3.479, 13.592, 6.882], [12.868, 3.659, 9.573], [7.993, 6.64, 4.405], [2.259, 12.48, 12.997], [12.441, 3.111, 5.891], [12.358, 8.538, 7.219], [0.871, 8.867, 12.783], [6.35, 12.988, 2.305]], "Se": [[4.38, 6.723, 13.639], [3.084, 4.377, 3.093], [8.031, 11.281, 2.913], [13.412, 3.182, 0.288], [8.521, 2.293, 1.849], [6.757, 2.891, 0.406], [1.213, 5.818, 14.217], [10.795, 12.984, 8.85], [3.394, 12.081, 8.774], [2.309, 2.261, 0.162], [8.981, 5.023, 9.355], [3.192, 8.833, 4.078], [5.217, 3.269, 5.605], [8.157, 13.602, 5.452], [11.881, 6.183, 7.417], [11.498, 9.59, 12.615], [2.779, 8.035, 9.921], [10.514, 9.515, 8.447], [14.227, 2.459, 4.435], [13.945, 8.939, 9.029], [8.194, 5.664, 12.735], [4.34, 11.739, 2.193], [11.556, 5.772, 12.167], [6.612, 8.342, 11.578], [10.373, 8.993, 4.769], [14.268, 3.691, 7.666], [8.75, 4.774, 5.837], [5.972, 13.918, 4.524], [12.941, 11.467, 5.703], [8.379, 11.32, 12.004], [1.473, 6.769, 6.39], [3.757, 0.462, 0.71], [0.519, 12.144, 2.504], [2.416, 11.978, 5.44], [7.229, 9.816, 6.501], [13.722, 14.169, 13.887], [5.377, 6.949, 7.558], [6.934, 9.236, 2.689], [0.146, 4.544, 11.171], [9.286, 6.216, 2.421], [4.591, 12.284, 12.185], [13.918, 8.295, 3.915], [10.031, 2.381, 12.681], [12.036, 11.904, 12.186], [4.862, 2.228, 12.106], [6.129, 5.787, 3.15], [12.961, 1.305, 10.133], [1.863, 14.253, 11.429], [7.684, 11.396, 9.725], [1.443, 0.426, 7.405], [1.134, 10.905, 11.519], [7.567, 0.329, 10.489], [11.221, 3.093, 3.394], [9.461, 13.438, 0.095], [2.97, 4.621, 8.627], [7.461, 8.528, 0.516], [11.907, 13.901, 2.98], [2.067, 9.429, 0.467], [11.948, 0.823, 6.506], [8.206, 1.206, 6.762], [6.062, 2.889, 8.817], [2.843, 0.865, 4.051], [13.23, 9.335, 14.152], [12.324, 6.259, 1.539], [12.737, 12.292, 9.957], [2.217, 3.622, 10.632]]}}, "structure_relaxed_by_dft": {"cubic_cell_side_angstrom": 14.347, "positions_angstrom": {"As": [[14.258, 4.982, 1.698], [6.876, 2.594, 11.082], [12.846, 12.597, 1.231], [10.071, 4.635, 13.765], [4.419, 5.307, 4.912], [0.28, 1.437, 1.199], [7.267, 8.572, 8.425], [11.178, 1.222, 8.755], [10.331, 1.386, 0.604], [4.281, 10.85, 4.599], [9.765, 10.66, 6.446], [5.783, 0.848, 13.929], [5.842, 10.006, 9.946], [1.879, 2.252, 5.953], [13.865, 13.4, 4.41], [6.442, 0.357, 8.466], [4.567, 6.438, 9.345], [2.819, 7.255, 1.055], [9.823, 13.322, 12.079], [9.537, 6.58, 11.003], [9.346, 6.354, 7.478], [1.067, 9.0, 5.499], [3.862, 13.837, 10.422], [12.312, 10.215, 3.761], [5.482, 8.983, 13.633], [4.543, 2.335, 3.401], [1.008, 6.902, 8.767], [11.293, 5.53, 3.571], [3.412, 13.58, 6.947], [13.322, 3.617, 9.769], [8.002, 6.626, 4.492], [2.188, 12.523, 13.054], [12.447, 3.206, 5.774], [12.412, 8.399, 7.33], [0.908, 8.899, 12.782], [6.291, 12.98, 2.347]], "Se": [[4.397, 6.828, 13.621], [3.124, 4.342, 3.12], [8.012, 11.283, 2.948], [13.448, 3.278, 0.19], [8.42, 2.072, 2.019], [6.774, 2.836, 0.563], [1.21, 5.922, 14.224], [10.803, 13.132, 8.888], [3.236, 12.099, 8.854], [2.295, 2.271, 0.187], [8.729, 4.987, 9.373], [3.113, 8.793, 4.146], [5.362, 3.152, 5.534], [8.175, 13.551, 5.443], [11.71, 6.127, 7.861], [11.557, 9.697, 12.556], [2.903, 8.214, 9.507], [10.598, 9.577, 8.447], [14.327, 2.497, 4.455], [13.878, 8.802, 9.215], [8.12, 5.66, 12.73], [4.299, 11.697, 2.288], [11.504, 5.662, 12.13], [6.7, 8.459, 11.609], [10.427, 9.009, 4.798], [0.034, 3.735, 7.679], [8.822, 4.72, 5.799], [5.961, 13.943, 4.569], [12.965, 11.466, 5.685], [8.506, 11.321, 12.02], [0.927, 6.742, 6.3], [3.716, 0.455, 0.83], [0.527, 12.246, 2.518], [2.354, 11.924, 5.527], [7.358, 10.194, 6.662], [13.686, 14.231, 13.925], [5.631, 7.186, 7.297], [6.918, 9.231, 2.704], [0.941, 4.039, 11.191], [9.27, 6.235, 2.472], [4.511, 12.388, 12.228], [13.94, 8.417, 3.678], [9.88, 2.36, 12.82], [12.126, 12.006, 12.192], [4.771, 2.281, 12.295], [6.087, 5.874, 3.253], [13.156, 1.208, 10.087], [1.738, 14.322, 11.532], [7.807, 11.486, 9.735], [1.379, 0.389, 7.443], [1.125, 10.937, 11.523], [7.388, 0.233, 10.722], [11.38, 3.158, 3.377], [9.493, 13.461, 0.09], [3.161, 4.839, 8.203], [7.506, 8.494, 0.557], [11.907, 13.911, 3.038], [2.096, 9.52, 0.43], [11.899, 0.931, 6.441], [8.215, 0.999, 6.936], [5.928, 2.683, 8.834], [2.835, 0.812, 4.149], [13.259, 9.393, 14.112], [12.274, 6.321, 1.47], [12.734, 12.317, 9.906], [2.786, 3.311, 9.977]]}}, "run_times": ["melt and quench on a learned NEP in LAMMPS, and an anneal on PET-MAD-S 1.6, 6 runs (97 to 102 atoms): 726 to 1,406 s each on 4 vCPUs (AMD EPYC, Intel Xeon).", "r²SCAN+rVV10 relaxation in VASP, 6 runs (97 to 102 atoms): 519 to 3,301 s each on 16 vCPUs (AMD EPYC, Intel Xeon).", "r²SCAN response to a field in VASP, with no result, 2 runs: 69 to 143 s each on 16 vCPUs (AMD EPYC).", "r²SCAN+rVV10 elastic constants in VASP, 6 runs (97 to 102 atoms): 604 to 1,241 s each on 16 vCPUs (AMD EPYC, Intel Xeon).", "HSE06 levels in VASP, 4 runs (97 to 102 atoms): 183 to 275 s each on 16 vCPUs (AMD EPYC, Intel Xeon).", "r²SCAN optical spectrum in VASP, 4 runs (97 to 102 atoms): 538 to 1,043 s each on 16 vCPUs (AMD EPYC, Intel Xeon).", "r²SCAN response to a field in VASP, 2 runs (98 atoms): 1,313 to 2,313 s each on 16 vCPUs (AMD EPYC, Intel Xeon).", "r²SCAN+rVV10 force constants in VASP, 2 runs (98 atoms): 422 to 572 s each on 16 vCPUs (AMD EPYC, Intel Xeon)."]}